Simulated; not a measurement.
{"formula": "K2Mg2AsP", "space_group": "P4mm", "property": "point defect", "of": {"defect": "C on As's site"}, "method": {"name": "HSE06 supercell at one k-point, with the atoms held where r²SCAN+rVV10 left them after a search in PBEsol, and corrected for its size", "program": "VASP 6.6.1, with our DFT code for the band gap and the permittivities, and pydefect 0.10.1 for the correction"}, "notes": ["Charges from +1 to −1 were calculated, in a supercell of 48 atoms whose images lie 11.8 Å apart. There, at one mean-value k-point, away from Γ, VASP relaxed ten defect structures with PBEsol, and then, with r²SCAN+rVV10, the best at each charge that the defect held. A relaxation stops, often at its first step in the second functional, once it is predicted to gain under 4 meV more in the first or 8 meV in the second, and that gain is counted. One that runs out of steps may have up to 50 meV left. The size correction (after Kumagai and Oba) uses a static permittivity of 8.2 to 11.2 by axis.", "Each charge's spin was chosen at a k-point that splits degenerate levels, and in PBEsol unless another came close there, so a higher one may be the true one. Only the nearest neighbours are listed, so longer bonds may be left out.", "The remaining notes are on the crystal's structure and ground state.", "The gap in r²SCAN+rVV10 is typically 20 to 30% too narrow, by our tests."], "values": {"host_band_gap_eV": 2.27, "stable_charges": [1, 0, -1], "transition_levels": [{"charges": "+1/0", "above_valence_band_eV": 0.21, "below_conduction_band_eV": 2.06}, {"charges": "0/-1", "above_valence_band_eV": 1.19, "below_conduction_band_eV": 1.08}]}, "structure": {"cell": {"a": 4.481, "c": 7.607}, "sites": [["K", "1a", 0, 0, 0], ["K", "1b", 0.5, 0.5, 0.2791], ["Mg", "2c", 0.5, 0, 0.645], ["As", "1a", 0, 0, 0.4495], ["P", "1b", 0.5, 0.5, 0.8278]], "relaxed_in": "r²SCAN+rVV10", "starting_structure": "a calculated one from the Open Quantum Materials Database"}, "ground_state": {"method": "r²SCAN+rVV10", "program": "our DFT code", "energy_above_hull_meV_per_atom": 2, "magnetic_order": "none"}, "notes_on_the_results": {"notes": ["VASP then ran HSE06 on three of the defect's structures and on the perfect cell, with the atoms held. Those are the states that were stable in r²SCAN or might become so, and the hybrid hasn't tested any other charge. The valence-band top is the perfect cell's highest level, moved by r²SCAN's step from its k-point to the true top, and the gap of 2.3 eV is HSE06's by our DFT code.", "As the Fermi level rises through the gap, the defect's charge goes from +1 to 0, then −1. (+1/0) lies 0.21 eV above the valence-band top and 2.06 eV below the conduction-band bottom. (0/−1) lies 1.19 eV above the valence-band top and 1.08 eV below the conduction-band bottom.", "Counting from the valence-band top, the study from r²SCAN+rVV10's energies, in the same gap, has (+1/0) at 0.23 eV; (0/−1) at 1.18 eV.", "At a charge of −1, it has 4 Mg at 2.20 Å and 4 K at 3.62 Å, where As had 4 Mg at 2.69 Å and 5 K at 3.42 Å (of which 1 K is now 3.92 Å away), and lies 0.6 Å off the site. At a charge of 0, with one unpaired electron and 77% of the atoms' spin on one C, it has 4 Mg at 2.24 Å, where As had 4 Mg at 2.69 Å and 5 K at 3.42 Å (of which 5 K are now 3.74 to 4.14 Å away), and lies 0.7 Å off the site. At a charge of +1, with two unpaired electrons and 68% of the atoms' spin on one C, it has 4 Mg at 2.27 Å, where As had 4 Mg at 2.69 Å and 5 K at 3.42 Å (of which 5 K are now 3.86 to 4.30 Å away), and lies 0.8 Å off the site."], "on_the_method": {"known_error": "Only two deep acceptors' levels were checked, which were 0.06 and 0.13 eV deeper than measured."}}, "run_times": {"this_property": ["Our DFT code, r²SCAN single point, 2 runs (6 atoms): 7 s (75 k-points) and 12 s (294 k-points) on 4 vCPUs (Intel Xeon).", "Our DFT code, r²SCAN single point with band energies, 3 runs (6 atoms): from 5 s (128 k-points, bands at 4 k-points) to 18 s (75 k-points, bands at 64 k-points) on 4 vCPUs, summing to 29 s.", "Our DFT code, HSE06 single point with band energies (6 atoms, 75 k-points, bands at 2 k-points): 14 s on 16 vCPUs (AMD EPYC).", "Our DFT code, r²SCAN DFPT Γ-point phonons, permittivity and Born charges with their ground state (6 atoms, 100 k-points, further k-points of its own for the field's response): 39 s on 4 vCPUs (AMD EPYC).", "pydefect, finite-size charge corrections, 11 runs: 2 to 3 s each on 4 vCPUs (AMD EPYC), summing to 26 s.", "Its runs, timed or not, include those on the perfect crystal, and the semilocal search for the defect's structures."]}}